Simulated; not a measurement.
{"film": "amorphous InGaZnO₄", "defect": "one H in an oxygen vacancy", "method": "Plane-wave PAW DFT in VASP 6.6.1, with the potentials In_d, Ga_d_GW, Zn, O and H, at 450 eV, in a periodic amorphous cell of about 72 metal atoms, made self-consistent at the one k-point (¼, ¼, ¼). Each run begins with a rough one in PBEsol, which in a charged cell gives a BRMIX warning, as it starts from neutral atoms. Every run is a single point at a structure that r²SCAN relaxed in our DFT code, in a cell that a learned potential had quenched. A defect's structure is a minimum from a search about one site. It needn't be the lowest there, nor its charge the stable one. The cell has one defect for about 100 O, and a uniform background cancels any charge. Its O are matched to the perfect film's by the least movement, which also names any vacant site, and a distance from the defect is from the nearest of that site and its H. r²SCAN and LAK are meta-GGAs, and HSE06 is a screened hybrid. A hyperfine coupling, as ESR or ENDOR sees it, is between the cell's one unpaired electron and a nucleus, with the atoms at rest, scalar relativity and no spin–orbit coupling. It has an isotropic (Fermi contact) part and a dipolar one, and its principal values include both. The core's polarisation is included for O, and left out for the metals. The nuclear g-factors are 5.586 for ¹H, −0.758 for ¹⁷O, 1.231 for ¹¹⁵In, 1.344 for ⁶⁹Ga and 0.350 for ⁶⁷Zn, from PySCF's table. An atom's spin is that within its own sphere, so the atoms' spins add up to less than one, and H's small sphere holds only about 37% of a neutral H atom's. The spread is the share of the atoms over which the spin lies, by the participation ratio of their spins' sizes. The pattern's standard deviation is that in field of all the ESR lines together, resolved splittings included, from the couplings of all the cell's In, Ga and H, taken as those isotopes, over all directions, at a g of 2 and in a much greater field. It isn't one line's width, and where one nucleus gives most of it, ESR may see separate lines. In, Ga and Zn count as bonded to O within 2.65, 2.35 and 2.5 Å, and to H within 2.45, 2.2 and 2.25, and H to O within 1.3.", "film's_making": "The film is modelled by 8 cubic, periodic and stoichiometric cells of 168 atoms, with no surface and no hydrogen of their own. A learned potential cooled each from a melt, at 10 K/ps from 1,900 to 700 K, at no pressure. r²SCAN relaxed the cells to zero pressure, though a cube keeps a shear stress of about 1 GPa, and aged them: it put a vacancy (neutral, and +2) or a proton at each O, or a hydride beside each metal atom, relaxed, undid that and relaxed again, and kept any form that was over 0.04 eV lower with no O–O or metal–metal bond. A wider search can still find lower ones. A sputtered or ALD film isn't made so, and its structure may differ.", "known_errors": "Such a form is almost never the stable one, and many sites have none. Of about 2,100, 99% lay over the mean of the two neighbouring charges in HSE06, and a neutral H atom by 1.7 to 3.2 eV. In eight small radicals in r²SCAN, each element's largest principal values were on average within 3% of those of PySCF with all electrons. In another, whose spin lies in a p orbital of O, r²SCAN's isotropic part there was 50% too large, and HSE06's 4%. At a Zn with spin in its d shell, the core's term that is left out can exceed the isotropic coupling. In six defects' cells in r²SCAN, four k-points moved the largest isotropic coupling by at most 3%, though in three the gap closed, so a larger cell, which wasn't tried, might not hold the electron so. LAK's and HSE06's values are at r²SCAN's structure, and would differ at their own. No second code has repeated a film.", "lab_check": "Against the largest principal values at ten nuclei, of interstitial Zn in ZnSe, H in CaF₂, muonium in MgO and the radicals ZnH, GaO and InO, HSE06's median miss was 5%, with eight within 30%, which passes our bars of 15% and three quarters. r²SCAN's was 5%, and LAK's 6%. But the only Ga and In among them, in GaO and InO, were 46 and 68% too small in HSE06, 30 and 44% in r²SCAN, and 10 and 12% in LAK. We found no measured coupling of a vacancy, or in a film.", "series": "Hyperfine couplings: single H atoms in oxygen vacancies in amorphous InGaZnO₄", "cell": {"name": "cell 2, site 136", "atoms_with_no_defect": "In24 Ga24 Zn24 O96", "side_Å": 12.93, "film's_density_g/cm³": 5.84}, "charge": "0", "hydrogen_is": "H on metal", "metals_about_the_vacant_site_in_the_perfect_film": "GaZn2", "atoms_within_4_Å_of_the_defect_or_described_below,_by_their_numbers_in_this_cell,_xyz_in_Å": "the vacant site: -0.42 0.29 -0.05; H 167: 0.00 0.00 0.00; Ga 32: 0.26 -0.01 -1.63; Zn 71: 0.45 -1.32 1.01; O 77: -1.19 0.73 -2.49; In 7: -1.30 2.47 -1.23; O 165: -0.75 -2.64 -0.03; O 121: 1.91 0.60 -2.02; O 113: 0.49 -1.71 -2.38; Zn 51: -3.13 0.70 1.15; O 152: 2.41 -1.62 0.80; O 92: 0.27 -1.23 2.87; O 138: -3.46 -0.53 -0.44; O 123: 0.27 2.88 1.85; Zn 49: -2.57 -2.13 -1.00; O 95: 2.53 0.70 2.20; O 133: -3.33 2.14 -0.33; O 114: -2.29 1.22 2.75; Ga 43: 0.45 -3.26 -1.37; Ga 35: 2.07 2.43 1.88; Ga 44: 3.67 -0.25 1.11; Zn 68: 2.61 -1.11 -2.62; Zn 52: 2.94 2.12 -1.54; In 9: -4.66 3.74 -0.10; In 22: -1.95 5.61 -1.24; O 86: -0.10 4.56 -0.85", "about_this_form": ["A wider search in r²SCAN has since found a lower form at this site and charge."], "electrons": "one more than O²⁻, OH⁻, H⁻ and H₂ need", "energy_over_the_mean_of_the_two_neighbouring_charges'_forms_in_HSE06_in_dft,_which_is_positive_if_this_form_is_never_the_stable_one_eV": 1.96, "spin's_spread": {"r²SCAN": 0.026, "LAK": 0.026, "HSE06": 0.022}, "atom_with_the_most_spin_in_its_sphere": {"r²SCAN": "In 7", "LAK": "In 7", "HSE06": "In 7"}, "nuclei,_which_are_any_H_and_the_atoms_with_the_most_spin_or_contact_density": [{"nucleus": "¹H of atom 167", "neighbours_(and_how_many_O_each_metal_has)": "Ga at 1.65 Å (3 O), Zn at 1.72 Å (3 O); nearest O at 2.75 and 2.85 Å", "spin_in_s,_p_and_d": {"r²SCAN": "0.008 0.001 0.000", "LAK": "0.008 0.001 0.000", "HSE06": "0.007 0.001 0.000"}, "isotropic_coupling_MHz": {"r²SCAN": 32.1, "LAK": 33.9, "HSE06": 26.1}, "principal_values_MHz": {"r²SCAN": [28.6, 29.4, 38.3], "LAK": [30.3, 31.1, 40.2], "HSE06": [22.4, 23.0, 32.9]}}, {"nucleus": "¹¹⁵In of atom 7", "neighbours": "O at 2.12, 2.15, 2.24 and 2.44 Å; nearest metal Ga at 2.96 Å", "from_the_defect_Å": 2.63, "in_the_perfect_film": "O at 2.09, 2.10, 2.10, 2.15 and 2.24 Å; nearest metal Zn at 2.92 Å", "moved_from_there_Å": 4.2, "spin_in_s,_p_and_d": {"r²SCAN": "0.235 0.073 -0.004", "LAK": "0.246 0.076 -0.009", "HSE06": "0.273 0.068 0.000"}, "isotropic_coupling_MHz": {"r²SCAN": 7693, "LAK": 8037, "HSE06": 7978}, "principal_values_MHz": {"r²SCAN": [7619, 7623, 7838], "LAK": [7954, 7958, 8198], "HSE06": [7899, 7907, 8128]}}, {"nucleus": "¹⁷O of atom 77", "neighbours_(and_how_many_O_each_metal_has)": "Ga at 1.84 Å (3 O), Zn at 1.97 Å (4 O), In at 2.15 Å (4 O)", "from_the_defect_Å": 2.6, "in_the_perfect_film": "Ga at 1.82 Å (4 O), Zn at 1.91 Å (4 O), Zn at 1.97 Å (4 O)", "moved_from_there_Å": 1.0, "spin_in_s,_p_and_d": {"r²SCAN": "0.009 0.087 0.000", "LAK": "0.008 0.089 0.000", "HSE06": "0.009 0.089 0.000"}, "isotropic_coupling_MHz": {"r²SCAN": -77, "LAK": -78, "HSE06": -78}, "principal_values_MHz": {"r²SCAN": [-60, -60, -111], "LAK": [-62, -62, -110], "HSE06": [-60, -60, -114]}}, {"nucleus": "¹⁷O of atom 86", "neighbours_(and_how_many_O_each_metal_has)": "Ga at 1.88 Å (4 O), Ga at 1.96 Å (4 O), In at 2.16 Å (6 O), In at 2.44 Å (4 O)", "from_the_defect_Å": 4.36, "in_the_perfect_film": "Ga at 1.82 Å (4 O), Ga at 1.87 Å (4 O), In at 2.09 Å (6 O)", "moved_from_there_Å": 0.27, "spin_in_s,_p_and_d": {"r²SCAN": "0.009 0.052 0.000", "LAK": "0.010 0.057 0.000", "HSE06": "0.010 0.051 0.000"}, "isotropic_coupling_MHz": {"r²SCAN": -86, "LAK": -89, "HSE06": -90}, "principal_values_MHz": {"r²SCAN": [-76, -76, -107], "LAK": [-79, -79, -110], "HSE06": [-79, -79, -111]}}, {"nucleus": "⁶⁷Zn of atom 71", "neighbours": "O at 1.87, 1.99 and 2.07 Å; H at 1.72 Å; nearest metal Ga at 2.95 Å", "from_the_defect_Å": 1.72, "in_the_perfect_film": "O at 1.90, 1.93, 2.06 and 2.14 Å; nearest metal Ga at 3.03 Å", "moved_from_there_Å": 0.25, "spin_in_s,_p_and_d": {"r²SCAN": "0.004 0.005 0.002", "LAK": "0.004 0.005 0.002", "HSE06": "0.004 0.005 0.001"}, "isotropic_coupling_MHz": {"r²SCAN": 17.3, "LAK": 16.9, "HSE06": 16.0}, "principal_values_MHz": {"r²SCAN": [16.1, 16.2, 19.5], "LAK": [15.7, 15.8, 19.3], "HSE06": [15.0, 15.1, 18.0]}}, {"nucleus": "¹¹⁵In of atom 9", "neighbours": "O at 2.03, 2.07, 2.09, 2.25 and 2.34 Å; nearest metal Ga at 3.22 Å", "from_the_defect_Å": 5.47, "in_the_perfect_film": "O at 2.02, 2.05, 2.09, 2.33 and 2.35 Å; nearest metal Ga at 3.13 Å", "moved_from_there_Å": 0.15, "spin_in_s,_p_and_d": {"r²SCAN": "0.005 0.002 0.000", "LAK": "0.004 0.002 0.000", "HSE06": "0.005 0.002 0.000"}, "isotropic_coupling_MHz": {"r²SCAN": 145, "LAK": 109, "HSE06": 127}, "principal_values_MHz": {"r²SCAN": [142, 142, 150], "LAK": [106, 106, 114], "HSE06": [124, 124, 133]}}, {"nucleus": "¹¹⁵In of atom 22", "neighbours": "O at 2.12, 2.13, 2.13, 2.16, 2.28 and 2.35 Å; nearest metal Zn at 2.95 Å", "from_the_defect_Å": 5.66, "in_the_perfect_film": "O at 2.09, 2.13, 2.16, 2.18, 2.20 and 2.38 Å; nearest metal Zn at 3.03 Å", "moved_from_there_Å": 0.19, "spin_in_s,_p_and_d": {"r²SCAN": "0.002 0.000 0.000", "LAK": "0.001 0.000 0.000", "HSE06": "0.002 0.000 0.000"}, "isotropic_coupling_MHz": {"r²SCAN": 60.8, "LAK": 41.2, "HSE06": 55.1}, "principal_values_MHz": {"r²SCAN": [59.8, 60.5, 62.1], "LAK": [40.2, 41.0, 42.5], "HSE06": [54.0, 54.7, 56.6]}}], "ESR_pattern's_standard_deviation_mT": {"whole": {"r²SCAN": 789.6, "LAK": 824.8, "HSE06": 818.8}, "without_the_nucleus_that_adds_most": {"r²SCAN": 16.5, "LAK": 12.4, "HSE06": 14.5}}, "run_times": ["r²SCAN single point with spin, and hyperfine couplings, in VASP (168 atoms): 2,204 s on 16 vCPUs (AMD EPYC).", "LAK single point with spin, and hyperfine couplings, in VASP (168 atoms): 1,754 s on 16 vCPUs (AMD EPYC).", "HSE06 single point with spin, and hyperfine couplings, in VASP (168 atoms): 4,169 s on 32 vCPUs (Intel Xeon)."]}